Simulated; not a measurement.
{"formula": "PbZrO3", "space_group": "Pbam", "property": "point defect", "of": {"defect": "Zr on Pb's site", "site": ["Pb", "4h", 0.1936, 0.1243, 0.5]}, "method": {"name": "r²SCAN supercell at one k-point, searched from several starting structures in PBEsol, corrected for its size, and set against HSE06's band edges", "program": "VASP 6.6.1, with our DFT code for the band edges and the permittivity, and pydefect 0.10.1 for the correction", "known_error": "This sort of defect wasn't checked systematically, but donors' levels deeper than 0.1 eV were 0.4 eV from measured ones on average, and anion vacancies' 0.6 eV; formation energies were 0.5 eV off for Schottky and Frenkel pairs, nearly all in halides, and a like calculation of neutral oxygen vacancies was 0.8 eV off."}, "notes": ["The band edges are HSE06's, by our DFT code, 3.9 eV apart. Aligned by the mean electrostatic potential, HSE06's valence-band top lies 0.44 eV below r²SCAN's, and its conduction-band bottom 0.14 eV above r²SCAN's, whose gap is 3.27 eV with the supercell's settings. These values leave out spin–orbit coupling, which narrows the ground state's gap by 0.29 eV. Unless it is said below, a deep level stays put while those edges move, so its depth changes by that edge's shift.", "Only the nearest neighbours are listed, so longer bonds may be left out. An element's sites are numbered in the order in which the structure lists them.", "The remaining notes are on the crystal's structure and ground state.", "The gap in r²SCAN is typically 20 to 30% too narrow, by our tests.", "With spin–orbit coupling a gap in r²SCAN is usually too narrow, so it needn't be nearer the real one than the gap without."], "caution": "Some of these results are doubtful; see the notes after them.", "structure": {"cell": {"a": 5.917, "b": 11.825, "c": 8.221}, "sites": [["Pb", "4g", 0.2027, 0.1302, 0], ["Pb", "4h", 0.1936, 0.1243, 0.5], ["Zr", "8i", 0.2397, 0.3762, 0.2504], ["O", "4e", 0, 0, 0.2964], ["O", "4f", 0, 0.5, 0.269], ["O", "4g", 0.1987, 0.9031, 0], ["O", "4h", 0.2233, 0.8444, 0.5], ["O", "8i", 0.0328, 0.2383, 0.2205]], "relaxed_in": "r²SCAN", "starting_structure": "a measured one from the Crystallography Open Database"}, "values": {"stable_charges": null, "transition_levels": null, "formation_energy_with_fermi_level_at_valence_band_top_eV": null, "formation_energy_with_fermi_level_in_mid_gap_eV": null}, "ground_state": {"method": "r²SCAN", "program": "our DFT code", "energy_above_hull_meV_per_atom": 34, "magnetic_order": "none"}, "notes_on_the_results": {"notes": ["Charges from +2 to −2 were calculated, in a supercell of 80 atoms whose images lie 10.1 Å apart. There, at one mean-value k-point, away from Γ, VASP relaxed 64 defect structures with PBEsol, and then, with r²SCAN, the best at each charge that the defect held. A relaxation stops, often at its first step in the second functional, once it is predicted to gain under 4 meV more in the first or 8 meV in the second, and that gain is counted. One that runs out of steps may have up to 50 meV left. The size correction (after Kumagai and Oba) uses a static permittivity of 45 to 153 by axis. Each of two sites of Pb had its own search through the charges. The numbers here are for the site Pb2, on which the defect costs least in PBEsol at a charge of +2.", "The defect's levels aren't settled, since at a charge of −2 the whole cell rearranged. Started from the same rearrangement, the perfect supercell gains nothing that matters in PBEsol, so the rearrangement is the defect's own, and reaches too far for this cell.", "The study goes on without counting those runs of the defect, so none of the numbers below is settled. As the Fermi level rises through the gap, the defect's charge goes from +2 to 0, then −1. (+2/0) lies 3.32 eV above the valence-band top and 0.54 eV below the conduction-band bottom. It takes more than one electron at once (negative U), and there the charge +1 lies 0.16 eV higher with its electron self-trapped (and its self-interaction taken out). (0/−1) lies 3.61 eV above the valence-band top and 0.25 eV below the conduction-band bottom.", "At a charge of +2, it has 6 O at 2.12 to 2.20 Å, where Pb had 8 O at 2.49 to 3.01 Å (of which 2 O are now 3.40 to 3.64 Å away), and lies 0.4 Å off the site, and 3 O atoms have moved 0.6 to 0.7 Å towards the defect's site. At a charge of 0, it has 7 O at 2.09 to 2.34 Å, where Pb had 8 O at 2.49 to 3.01 Å (of which 1 O is now 3.62 Å away), and lies 0.4 Å off the site, and one O atom has moved 1.2 Å towards the defect's site. At a charge of −1, with one unpaired electron and 46% of the atoms' spin on one Pb and one Zr, it has 7 O at 2.05 to 2.35 Å, where Pb had 8 O at 2.49 to 3.01 Å (of which 1 O is now 3.59 Å away), and lies 0.5 Å off the site, and one O atom has moved 1.3 Å towards the defect's site.", "Formation energy, not settled: 1.25 eV with the Fermi level in mid-gap (−2.61 eV at the valence-band top and 3.77 eV at the conduction-band bottom), under the conditions of growth that favour the defect most, with chemical potentials, counted from the elements at 0 K, of −6.23 eV for Zr and 0.00 eV for Pb, in equilibrium with elemental Pb, solid PbO from the Materials Project and solid ZrO₂ from the Materials Project. Under the conditions that favour it least, it costs 1.40 eV more. Where the energy is below zero, the defect would form until it had moved the Fermi level. These energies put the crystal 34 meV per atom above its competing phases of other formulas, so it is taken as level with them, which narrows the chemical potentials' range or fixes them.", "At a charge of +1 the defect can capture a hole from the valence-band top, which frees 3.48 eV. Its luminescence isn't settled, since its levels aren't, so these numbers are only for information. The atoms then move, by 10.1 amu^½ Å in mass-weighted distance, and give 1.06 eV to phonons, so the emission peaks at 2.42 eV. Of that relaxation, 0.32 eV is the correction for the cell's size, mostly for the ions' polarisation beyond it. The motion and its forces are only those within the cell. By the forces that set off that motion, the phonons' mean energy is 59 meV, and so the Huang–Rhys factor is 18. That makes the band 0.59 eV wide at half its height in the cold, and 0.65 eV at 300 K. The two states' parabolas cross 1.4 eV up, which is the classical barrier to capture without light. Any error in HSE06's gap passes into these energies. This capture is at the level (+2/+1), 3.48 eV above the valence-band top and 0.38 eV below the conduction-band bottom. That isn't among the levels above, since the state at a charge of +1 misses being stable by 0.16 eV where it comes nearest. In that state the electron traps itself. 71% of its orbital is on one Zr. The Zr's 6 bonds to O, of 2.12 to 2.20 Å, change by between −0.08 and +1.37 Å. The Zr moves 0.61 Å relative to those neighbours.", "At a charge of −2 at least one starting structure didn't settle, or rearranged the whole cell, and is left out. Where Zr has a partly filled d or f shell, its levels are less sure, since r²SCAN misplaces such a shell.", "The levels on the other site are only for information, and are from r²SCAN's energies, counted from HSE06's valence-band top. On Pb1 it costs 0.24 eV more in mid-gap, and has (+2/+1) at 3.35 eV; (+1/−3) unsettled at 3.62 eV. So a lower state on another site may have been missed.", "These further numbers aren't settled. Another state at a charge of −2 isn't counted, since the whole cell rearranged. If it is counted, then by r²SCAN's own states, at +2, +1, 0, −1 and −2, without the trapped one, (0/−2) lies 0.44 eV below the conduction-band bottom.", "The remaining notes are on the crystal's structure and ground state.", "The ground state's band edges weren't searched for again with spin–orbit coupling, so its gap with that may be too wide."]}, "run_times": {"this_property": ["Our DFT code, r²SCAN single point (40 atoms, 16 k-points): 17 s on 4 vCPUs (AMD EPYC).", "Our DFT code, HSE06 single point with band energies (40 atoms, 18 k-points, bands at 5 k-points): 3.3 min on 32 vCPUs (AMD EPYC).", "Our DFT code, r²SCAN single point with band energies (40 atoms, 32 k-points, bands at 4 k-points): 9 s on 16 vCPUs (AMD EPYC).", "Our DFT code, r²SCAN DFPT Γ-point phonons, permittivity and Born charges with their ground state (40 atoms, 16 k-points, further k-points of its own for the field's response): 2.6 min on 16 vCPUs (AMD EPYC).", "Our DFT code, r²SCAN DFPT Γ-point phonons with their ground state (40 atoms, 72 k-points): 5.9 min on 16 vCPUs (AMD EPYC).", "pydefect, finite-size charge corrections, 80 runs: 2 to 12 s each on 4 vCPUs (AMD EPYC), summing to 5.1 min.", "Its runs, timed or not, include those on the perfect crystal, and any on an element, but not those behind its hull of competing phases."]}}